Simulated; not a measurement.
{"formula": "C2H4Cl2Pt", "space_group": "P-1", "property": "orbital make-up of the electronic states", "method": {"name": "r²SCAN+rVV10, with Löwdin's projections of the states", "program": "our DFT code", "known_error": "In our tests on 61 crystals, our DFT code and VASP agreed within 0.05 eV on a centre and 1 point on a share nine times in ten, but another choice of orbitals often changes a share by 10 to 60% of itself, and typically moves a centre by 0.1 eV, or by 0.3 for an early metal's d and 0.7 for a metal's p."}, "notes": ["Our DFT code projects the states on free atoms' orbitals, made orthogonal by Löwdin's method, and our own script averages over energy, so counts and shares are approximate.", "A shell's centre is the mean energy of the middle 80% of its filled states, over all its element's atoms, and its marks are the means around their 10% and 90% points. Its count includes its share of the bonds, so a formally empty shell has one too.", "Energies are from the valence-band top, and states are counted down to −12 eV, or −17 for C 2p and Cl 3p. A shell may have gaps between its marks, so its centre is a mean and needn't be a level. Weight in a distant band can pull a mark far out, and the centre too.", "The shares of the highest filled and the lowest empty state are means over any states that are degenerate with them. Those within 0.3 eV can differ, since a flatter band nearby can outweigh that state.", "The rest of the states lies in shells that aren't named, such as most elements' outer s, or in no orbital, as between the atoms. Most metals' empty p shells aren't projected on, so their neighbours' counts and shares take in part of that weight.", "These states are calculated without spin–orbit coupling, which would split Pt 5d.", "The remaining notes are on the crystal's structure and ground state.", "In a crystal of molecules, the gap in r²SCAN+rVV10 was typically 35 to 45% narrower than by G₀W₀ in our tests.", "With spin–orbit coupling a gap in r²SCAN+rVV10 is usually too narrow, so it needn't be nearer the real one than the gap without."], "caution": "The crystal's structure or ground state is in some doubt; see the notes after the results.", "values": {"filled_shells": {"Pt 5d": {"electrons_per_atom": 8.4, "centre_eV": -2.09, "lower_mark_eV": -5.3, "upper_mark_eV": -0.2}, "C 2p": {"electrons_per_atom": 3.2, "centre_eV": null, "lower_mark_eV": null, "upper_mark_eV": -2.2}, "H 1s": {"electrons_per_atom": 0.7, "centre_eV": -5.83, "lower_mark_eV": -9.8, "upper_mark_eV": -2.6}, "Cl 3p": {"electrons_per_atom": 5.4, "centre_eV": -2.65, "lower_mark_eV": -5.3, "upper_mark_eV": -0.3}}, "shares_within_0.3_eV_of_the_valence_band_top_percent": {"Pt 5d": 49, "Cl 3p": 48, "C 2p": 1, "H 1s": 1, "the rest": 2}, "shares_within_0.3_eV_of_the_conduction_band_bottom_percent": {"Pt 5d": 45, "Cl 3p": 32, "C 2p": 13, "the rest": 9}, "shares_of_the_highest_filled_state_percent": {"Pt 5d": 50, "Cl 3p": 46, "C 2p": 2, "H 1s": 1, "the rest": 2}, "shares_of_the_lowest_empty_state_percent": {"Pt 5d": 48, "Cl 3p": 30, "C 2p": 12, "the rest": 10}}, "structure": {"cell": {"a": 6.543, "b": 10.033, "c": 11.931, "alpha": 87.53, "beta": 74.96, "gamma": 72.41}, "sites": [["Pt", "2i", 0.0029, 0.1726, 0.4887], ["Pt", "2i", 0.2605, 0.0488, 0.1591], ["Pt", "2i", 0.3212, 0.6983, 0.1894], ["C", "2i", -0.0139, 0.2328, 0.188], ["C", "2i", 0.055, 0.1927, 0.0697], ["C", "2i", 0.1946, 0.282, 0.5414], ["C", "2i", 0.2577, 0.265, 0.42], ["C", "2i", 0.395, 0.4749, 0.8762], ["C", "2i", 0.4503, 0.4719, 0.7546], ["H", "2i", 0.033, 0.863, 0.9665], ["H", "2i", 0.0337, 0.3161, 0.2188], ["H", "2i", 0.0842, 0.3807, 0.583], ["H", "2i", 0.1566, 0.7912, 0.7557], ["H", "2i", 0.1571, 0.2441, 0.0082], ["H", "2i", 0.1953, 0.3509, 0.3673], ["H", "2i", 0.262, 0.4357, 0.9251], ["H", "2i", 0.2928, 0.2136, 0.5937], ["H", "2i", 0.3619, 0.4301, 0.7067], ["H", "2i", 0.4057, 0.1837, 0.3757], ["H", "2i", 0.4408, 0.5471, 0.9228], ["H", "2i", 0.4602, 0.4597, 0.293], ["Cl", "2i", 0.0254, 0.9086, 0.1999], ["Cl", "2i", 0.0993, 0.5665, 0.1761], ["Cl", "2i", 0.2537, 0.9543, 0.5038], ["Cl", "2i", 0.2585, 0.6236, 0.5246], ["Cl", "2i", 0.4701, 0.153, 0.7988], ["Cl", "2i", 0.4912, 0.827, 0.8823]], "relaxed_in": "r²SCAN+rVV10", "starting_structure": "a measured one from the Crystallography Open Database"}, "ground_state": {"method": "r²SCAN+rVV10", "program": "our DFT code", "energy_above_hull_meV_per_atom": 76, "magnetic_order": "none"}, "notes_on_the_results": {"notes": ["Part of C 2p lies far down, among the s bands, which pull its lower mark down to −8.9 eV, and can pull its centre too, which comes out at −4.80 eV, so neither is given as a value.", "The remaining notes are on the crystal's structure and ground state.", "Its volume ends 5% smaller than in the measured structure from which it began. The calculation leaves out thermal and zero-point expansion.", "The ground state's band edges weren't searched for again with spin–orbit coupling, so its gap with that may be too wide."]}, "run_times": {"this_property": ["Our DFT code, r²SCAN+rVV10 single point with density of states (54 atoms, 36 k-points, 270-point k-mesh for the density of states): 4.0 min on 16 vCPUs (Intel Xeon)."]}}